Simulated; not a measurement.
{"formula": "C4H12FeN10S4", "space_group": "P-1", "property": "band gap", "method": {"name": "HSE06, without phonons or spin–orbit coupling, but for the values that name the coupling", "program": "dft", "known_error": ""}, "notes": ["If this gap lies between the filled and the empty d levels of Fe, HSE06 may overstate it, since in pyrite it sets such levels over 1 eV farther apart than GW does (Zhang and Jiang, 2021, Front. Chem. 9, 747972).", "Coordinates of k are in the reciprocal axes of the conventional cell."], "caution": "The crystal's structure or ground state is in some doubt; see the notes after the results.", "structure": {"cell": {"a": 5.164, "b": 7.783, "c": 8.396, "alpha": 78.96, "beta": 84.48, "gamma": 87.22}, "sites": [["Fe", "1a", 0, 0, 0], ["C", "2i", 0.1123, 0.8588, 0.6867], ["C", "2i", 0.3419, 0.6882, 0.1515], ["N", "2i", 0.0695, 0.6737, 0.5008], ["N", "2i", 0.093, 0.2207, 0.2293], ["N", "2i", 0.1986, 0.1728, 0.0818], ["N", "2i", 0.1951, 0.8102, 0.5458], ["N", "2i", 0.2143, 0.8103, 0.0965], ["H", "2i", -0.015, 0.7219, 0.3958], ["H", "2i", 0.1811, 0.3166, 0.2706], ["H", "2i", 0.2054, 0.58, 0.4784], ["H", "2i", 0.2126, 0.286, -0.0038], ["H", "2i", 0.3556, 0.864, 0.4787], ["H", "2i", 0.3851, 0.1269, 0.1006], ["S", "2i", 0.2612, 0.0185, 0.7558], ["S", "2i", 0.4682, 0.4748, 0.7725]], "relaxed_in": "r²SCAN+rVV10", "starting_structure": "a measured one from the Crystallography Open Database"}, "values": {"band_gap_eV": 3.9, "gap_type": "direct", "valence_top_at": "zone-boundary point k = (0, 0, 0.5)", "conduction_bottom_at": "zone-boundary point k = (0, 0, 0.5)", "least_direct_gap_eV": 3.9, "band_gap_with_spin_orbit_eV": 3.9}, "ground_state": {"method": "r²SCAN+rVV10", "program": "dft", "energy_above_hull_meV_per_atom": 222, "band_gap_eV": 2.02, "magnetic_order": "none"}, "notes_on_the_results": {"notes": ["Spin–orbit coupling doesn't change the gap in r²SCAN on this structure, and so is taken not to change HSE06's.", "The remaining notes are on the crystal's structure and ground state.", "Its volume ends 8% smaller than in the measured structure from which it began. The calculation leaves out thermal and zero-point expansion.", "An atom of Fe has a shortest bond of 1.90 Å, against 2.12 in the starting structure. So it may have ended in a lower spin state than the real crystal's, and then the structure, moments and gap aren't the real one's."]}, "run_times": {"this_property": ["HSE06 single point with band energies (31 atoms, 40 k-points, bands at 6 k-points): 29 s on 16 vCPUs (AMD EPYC).", "r²SCAN single point (31 atoms, 36 k-points): 18 s on 4 vCPUs (Intel Xeon 6975P-C).", "r²SCAN single point (31 atoms, 120 k-points): 16 s on 16 vCPUs (Intel Xeon).", "r²SCAN single point with band energies, 3 runs (31 atoms, 36 k-points): from 5 s (bands at 30 k-points) to 15 s (bands at 135 k-points) on 16 vCPUs, summing to 30 s.", "r²SCAN+SOC single point with band energies (31 atoms, 36 k-points, with a search for the band edges over many further k-points): 13 s on 16 vCPUs (AMD EPYC).", "Together these used 25 vCPU-minutes.", "Of these, the runs added for a study of the band edges with spin–orbit coupling (methods run: r²SCAN, r²SCAN+SOC) used 17 vCPU-minutes.", "A calculation may also rest on runs that weren't added for it."]}}